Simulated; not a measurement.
{"formula": "Nb2MoFe", "space_group": "P4/mmm", "property": "plasma frequency and Fermi velocity", "method": {"name": "r²SCAN", "program": "The DFT code and BoltzTraP2 26.3.1", "known_error": "In our tests on 28 metals, its plasma frequencies missed the measured ones by 13% in the median and were mostly too high, most of all in the magnets Fe and FeSn, at 1.7 and 2.6 times the measured."}, "notes": ["BoltzTraP2 interpolated the bands from 288 irreducible k-points. The sums over the Fermi surface are at 300 K, without spin–orbit coupling. The plasma frequency is Drude's, unscreened. All electrons are taken to have one mean free path λ, which isn't calculated. Correlations that make electrons heavier are left out.", "These are the figures of the magnetic order that is given, and can change much with that order.", "The remaining notes are on the crystal's structure and ground state.", "r²SCAN puts the magnetic metals Cr, Fe and Co too low in energy beside many of their compounds, so one that has been made can seem unstable, most of all where that element is among its competing phases.", "r²SCAN can give a metal moments that are too large, or that the real one lacks, and can choose the wrong order."], "structure": {"cell": {"a": 3.194, "c": 6.196}, "sites": [["Nb", "2g", 0, 0, 0.2545], ["Mo", "1c", 0.5, 0.5, 0], ["Fe", "1d", 0.5, 0.5, 0.5]], "relaxed_in": "r²SCAN", "starting_structure": "a calculated one from the Alexandria database"}, "values": {"plasma_frequency_eV": 5.83, "rms_fermi_velocity_1e5_m_per_s": 5.25, "resistivity_times_mean_free_path_1e-16_ohm_m2": 8.43, "lowest_plasma_frequency_eV": 5.79, "highest_plasma_frequency_eV": 5.92, "resistivity_times_mean_free_path_along_best_axis_1e-16_ohm_m2": 8.41, "resistivity_times_mean_free_path_along_worst_axis_1e-16_ohm_m2": 8.46, "spin_polarisation_of_current_percent": -25}, "ground_state": {"method": "r²SCAN", "program": "dft", "energy_above_hull_meV_per_atom": 64, "magnetic_order": "ferromagnetic"}, "notes_on_the_results": {"notes": ["The plasma frequency is 5.79 eV in the ab plane and 5.92 along c, with a root mean square of 5.83.", "The resistivity times λ is 8.41 × 10⁻¹⁶ Ω m² in the ab plane and 8.46 along c, with a harmonic mean of 8.43.", "The mean plasma frequency is 3.57 eV for the majority spin and 4.61 eV for the minority spin, which add in squares. In these sums the two spins have 0.44 and 0.31 states per eV and atom, with root-mean-square velocities of 4.19 and 6.46 × 10⁵ m/s. With one relaxation time, the current's spin polarisation is 25%, in favour of the minority spin."]}, "run_times": {"this_property": ["r²SCAN single point with band energies, 3 runs (4 atoms, 3,388 k-points, spin-polarised): from 12 s (bands at 126 k-points) to 17 s (bands at 320 k-points) on 16 vCPUs (AMD EPYC), summing to 43 s.", "BoltzTraP2, band interpolation and Boltzmann transport, 2 runs (4 atoms, 13 bands): 15 s (126 irreducible k-points) and 16 s (288 irreducible k-points) on 4 vCPUs (AMD EPYC).", "Together these used 14 vCPU-minutes."]}}